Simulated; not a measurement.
{"formula": "BaAgPoF", "space_group": "P4/nmm", "property": "orbital make-up of the electronic states", "method": {"name": "r²SCAN+rVV10, with Löwdin's projections of the states", "program": "our DFT code", "known_error": "In our tests on 61 crystals, our DFT code and VASP agreed within 0.05 eV on a centre and 1 point on a share nine times in ten, but another choice of orbitals often changes a share by 10 to 60% of itself, and typically moves a centre by 0.1 eV, or by 0.3 for an early metal's d and 0.7 for a metal's p."}, "notes": ["Our DFT code projects the states on free atoms' orbitals, made orthogonal by Löwdin's method, and our own script averages over energy, so counts and shares are approximate.", "A shell's centre is the mean energy of the middle 80% of its filled states, over all its element's atoms, and its marks are the means around their 10% and 90% points. Its count includes its share of the bonds, so a formally empty shell has one too.", "What a shell has below the lowest energy that is counted, as in the 2s bands of N, O and F, is left out, so its count can be short.", "Energies are from the valence-band top, and states are counted down to −12 eV, or −17 for Ba 5p. A shell may have gaps between its marks, so its centre is a mean and needn't be a level. Weight in a distant band can pull a mark far out, and the centre too.", "The shares of the highest filled and the lowest empty state are means over any states that are degenerate with them. Those within 0.3 eV can differ, since a flatter band nearby can outweigh that state.", "The empty d shell of Ba is projected on for the shares, and not for the counts.", "The d shell of Ba is wide enough to take in part of the neighbours' states, so its weight in the filled states can be too high.", "These states are calculated without spin–orbit coupling, which would split Ba 5p and Po 6p.", "The remaining notes are on the crystal's structure and ground state.", "Nearly all the compounds of Po from which the hull is built are copies of like elements' compounds, so a missing competing phase is likelier than usual.", "Without spin–orbit coupling, the gap in r²SCAN+rVV10 of a compound of Pb, Bi or Po can be far wider than the real one, as it is in PbTe and Bi₂Te₃.", "With spin–orbit coupling a gap in r²SCAN+rVV10 is usually too narrow, so it needn't be nearer the real one than the gap without."], "caution": "Some of these results are doubtful; see the notes after them.", "structure": {"origin_choice": 2, "cell": {"a": 4.608, "c": 9.649}, "sites": [["Ba", "2c", 0.25, 0.25, 0.3592], ["Ag", "2a", 0.75, 0.25, 0], ["Po", "2c", 0.25, 0.25, 0.8077], ["F", "2b", 0.75, 0.25, 0.5]], "relaxed_in": "r²SCAN+rVV10", "starting_structure": "a guess, made by putting other elements into another crystal's structure, with its cell estimated from like compounds, by learned potentials and a fit to DFT's volumes"}, "values": {"filled_shells": {"Ba 5p": {"electrons_per_atom": 6.0, "centre_eV": -13.27, "lower_mark_eV": -13.7, "upper_mark_eV": -12.3}, "Ag 4d": {"electrons_per_atom": 9.9, "centre_eV": -4.06, "lower_mark_eV": -4.7, "upper_mark_eV": -2.7}, "Po 6p": {"electrons_per_atom": 5.0, "centre_eV": -2.18, "lower_mark_eV": -4.5, "upper_mark_eV": -0.7}, "F 2p": {"electrons_per_atom": 5.7, "centre_eV": -5.64, "lower_mark_eV": -5.9, "upper_mark_eV": -5.3}}, "shares_within_0.3_eV_of_the_valence_band_top_percent": {"Po 6p": 73, "Ag 4d": 15, "Ba 5d": 7, "F 2p": 1, "the rest": 3}, "shares_within_0.3_eV_of_the_conduction_band_bottom_percent": {"Po 6p": 18, "Ba 5d": 4, "F 2p": 1, "the rest": 76}, "shares_of_the_highest_filled_state_percent": {"Po 6p": 76, "Ag 4d": 15, "Ba 5d": 6, "F 2p": 1, "the rest": 2}, "shares_of_the_lowest_empty_state_percent": {"Po 6p": 15, "Ba 5d": 1, "the rest": 84}}, "ground_state": {"method": "r²SCAN+rVV10", "program": "our DFT code", "energy_above_hull_meV_per_atom": 0, "magnetic_order": "none"}, "notes_on_the_results": {"notes": ["The highest energy at which Ba 5p holds most of the states is −13.10 eV, and the next band begins 0.35 eV above that.", "The rest of the states lies in shells that aren't named, such as most elements' outer s, or in no orbital, as between the atoms. At the conduction-band bottom it is so large that the named shells are a poor description. Most metals' empty p shells aren't projected on, so their neighbours' counts and shares take in part of that weight."]}, "run_times": {"this_property": ["Our DFT code, r²SCAN+rVV10 single point with density of states, 2 runs (8 atoms, 108 k-points, 864-point k-mesh for the density of states): 17 to 52 s each on 16 vCPUs (Intel Xeon).", "Of these, the runs added for the analysis of the shells (methods run: r²SCAN+rVV10) used 4.5 vCPU-minutes.", "Of these, the runs added for the analysis of the band edges (methods run: r²SCAN+rVV10) used 14 vCPU-minutes.", "A calculation may also rest on runs that weren't added for it."]}}